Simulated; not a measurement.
{"formula": "Cs3(NH3)4F3", "space_group": "I-43d", "property": "orbital make-up of the electronic states", "method": {"name": "r²SCAN, with Löwdin's projections of the states", "program": "our DFT code", "known_error": "In our tests on 61 crystals, our DFT code and VASP agreed within 0.05 eV on a centre and 1 point on a share nine times in ten, but another choice of orbitals often changes a share by 10 to 60% of itself, and typically moves a centre by 0.1 eV, or by 0.3 for an early metal's d and 0.7 for a metal's p."}, "notes": ["Our DFT code projects the states on free atoms' orbitals, made orthogonal by Löwdin's method, and our own script averages over energy, so counts and shares are approximate.", "A shell's centre is the mean energy of the middle 80% of its filled states, over all its element's atoms, and its marks are the means around their 10% and 90% points. Its count includes its share of the bonds, so a formally empty shell has one too.", "What a shell has below the lowest energy that is counted, as in the 2s bands of N, O and F, is left out, so its count can be short.", "Energies are from the valence-band top, and states are counted down to −12 eV, or −17 for Cs 5p. A shell may have gaps between its marks, so its centre is a mean and needn't be a level. Weight in a distant band can pull a mark far out, and the centre too.", "The shares of the highest filled and the lowest empty state are means over any states that are degenerate with them. Those within 0.3 eV can differ, since a flatter band nearby can outweigh that state.", "The empty d shell of Cs isn't projected on, so the other atoms' shares take in part of that weight.", "These states are calculated without spin–orbit coupling, which would split Cs 5p.", "The remaining notes are on the crystal's structure and ground state.", "The gap in r²SCAN is typically 20 to 30% too narrow, by our tests."], "caution": "Some of these results are doubtful; see the notes after them.", "structure": {"cell": {"a": 10.267}, "sites": [["Cs", "12a", 0.375, 0, 0.25], ["N", "16c", 0.0968, 0.0968, 0.0968], ["H", "48e", 0.0195, 0.0591, 0.1471], ["F", "12b", 0.875, 0, 0.25]], "relaxed_in": "r²SCAN", "starting_structure": "a calculated one from the Materials Project"}, "values": {"filled_shells": {"Cs 5p": {"electrons_per_atom": 6.0, "centre_eV": -6.11, "lower_mark_eV": -6.5, "upper_mark_eV": -5.0}, "N 2p": {"electrons_per_atom": 4.4, "centre_eV": -3.08, "lower_mark_eV": -5.8, "upper_mark_eV": -0.1}, "H 1s": {"electrons_per_atom": 0.5, "centre_eV": -5.21, "lower_mark_eV": -6.4, "upper_mark_eV": -4.5}, "F 2p": {"electrons_per_atom": 5.8, "centre_eV": -1.27, "lower_mark_eV": -2.2, "upper_mark_eV": -0.9}}, "shares_within_0.3_eV_of_the_valence_band_top_percent": {"N 2p": 80, "F 2p": 10, "H 1s": 1, "the rest": 9}, "shares_within_0.3_eV_of_the_conduction_band_bottom_percent": {"H 1s": 5, "N 2p": 1, "the rest": 94}, "shares_of_the_highest_filled_state_percent": {"N 2p": 79, "F 2p": 13, "the rest": 8}, "shares_of_the_lowest_empty_state_percent": {"H 1s": 5, "the rest": 95}}, "ground_state": {"method": "r²SCAN", "program": "our DFT code", "energy_above_hull_meV_per_atom": 0, "magnetic_order": "none"}, "notes_on_the_results": {"notes": ["The highest energy at which Cs 5p holds most of the states is −5.97 eV, and the next band begins 0.25 eV above that.", "The rest of the states lies in shells that aren't named, such as most elements' outer s, or in no orbital, as between the atoms. At the conduction-band bottom it is so large that the named shells are a poor description. Most metals' empty p shells aren't projected on, so their neighbours' counts and shares take in part of that weight."]}, "run_times": {"this_property": ["Our DFT code, r²SCAN single point with density of states (44 atoms, 4×4×4 k-mesh, 8×8×8 k-mesh for the density of states): 42 s on 16 vCPUs (AMD EPYC)."]}}